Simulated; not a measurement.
{"formula": "CaWSbO6", "space_group": "C2/c", "property": "electric field gradients and quadrupole couplings", "method": {"name": "r²SCAN+U (U = 3 eV on W)", "program": "dft", "known_error": "In our tests on 74 crystals, none a known magnet or with a U, 83 quadrupole couplings lay typically 10% from the measured ones, but small ones can be far off, and in four salts with nearly degenerate d orbitals Fe's Mössbauer splittings were mostly 1.6 to 3 times too large."}, "notes": ["The gradients are for atoms at rest. Vzz is the tensor's principal value of largest size. A coupling is the size of eQVzz/h, for the isotope's tabulated quadrupole moment Q (Stone, IAEA, INDC(NDS)-0833, 2021). A site's number counts its element's sites in the structure's order.", "Spin–orbit coupling is left out, which can move the gradients at and beside W and Sb. In our tests it moved some heavy elements' by next to nothing, and Bi's in Bi₂Se₃ by over half.", "We haven't compared a gradient at W with measurement, so the known error doesn't cover it.", "The gradients are those of the magnetic state, whose order, uneven filling of the orbitals or slight distortion can give a site a gradient or an asymmetry that the structure's symmetry forbids. Where it makes a site's atoms differ, the largest is given. An NQR line leaves out the hyperfine field of that order, which would split it.", "The remaining notes are on the crystal's structure and ground state.", "The gap in r²SCAN+U may be too narrow, but a U on Mo or W can also open a gap in a crystal that is really a metal.", "The magnetic orders were compared without spin–orbit coupling, which is strong on W, and can change which is lowest.", "r²SCAN+U can choose the wrong magnetic order, or give one to a crystal that really has none.", "A U can give moments to a compound with one d electron that really has none, as it does the metal SrVO₃, and VO₂, whose ions really pair.", "With a U, an order of the d orbitals can distort a crystal far more than it really does."], "caution": "Some of these results are doubtful; see the notes after them.", "values": {"sites": {"Ca": {"Vzz_1e21_V_per_m2": 1.26, "asymmetry": 0.75, "isotope": "43Ca", "quadrupole_coupling_size_MHz": 1.25, "highest_NQR_line_MHz": 0.251}, "W": {"Vzz_1e21_V_per_m2": 17.1, "asymmetry": 0.22}, "Sb": {"Vzz_1e21_V_per_m2": -8.55, "asymmetry": 0.75, "Vzz_axis": "towards a neighbouring O", "isotope": "121Sb", "quadrupole_coupling_size_MHz": 112, "highest_NQR_line_MHz": 31.0}, "O1": {"Vzz_1e21_V_per_m2": 5.7, "asymmetry": 0.63, "isotope": "17O", "quadrupole_coupling_size_MHz": 3.53, "highest_NQR_line_MHz": 0.993}, "O2": {"Vzz_1e21_V_per_m2": 7.21, "asymmetry": 0.91, "isotope": "17O", "quadrupole_coupling_size_MHz": 4.46, "highest_NQR_line_MHz": 1.2}, "O3": {"Vzz_1e21_V_per_m2": 5.15, "asymmetry": 0.59, "isotope": "17O", "quadrupole_coupling_size_MHz": 3.19, "highest_NQR_line_MHz": 0.902}}}, "structure": {"cell": {"a": 5.225, "b": 9.323, "c": 9.883, "beta": 90.68}, "sites": [["Ca", "4a", 0, 0, 0], ["W", "4e", 0, 0.3355, 0.25], ["Sb", "4e", 0, 0.662, 0.25], ["O", "8f", 0.1256, 0.4966, 0.1405], ["O", "8f", 0.1848, 0.1818, 0.1416], ["O", "8f", 0.1886, 0.1883, 0.6435]], "relaxed_in": "r²SCAN+U (U = 3 eV on W)", "starting_structure": "a calculated one from the Alexandria database"}, "ground_state": {"method": "r²SCAN+U", "program": "dft", "energy_above_hull_meV_per_atom": 125, "magnetic_order": "antiferromagnetic"}, "notes_on_the_results": {"notes": ["By Löwdin's projections, Sb's p orbital along the axis of Vzz holds 0.58 electrons, and the two across it 0.58 each on average. These counts move charge from anions to cations, so they compare only between sites with like neighbours, and to about 0.03 electron. In our tests an imbalance of under 0.2 electron followed the gradient poorly.", "Where the asymmetry is near 1, Vzz's sign and axis say little.", "The remaining notes are on the crystal's structure and ground state.", "The crystal's relaxation began in space group P-31c with 18 atoms in the primitive cell, and didn't keep that symmetry.", "The electrons with a U may settle in several states, and this is the lowest that a search found in this cell."]}, "run_times": {"this_property": ["r²SCAN+U single point with electric field gradients (36 atoms, 96 k-points, spin-polarised): 53 s on 16 vCPUs (AMD EPYC).", "r²SCAN+U single point (36 atoms, 96 k-points, spin-polarised): 75 s on 16 vCPUs (AMD EPYC).", "Together these used 34 vCPU-minutes."]}}